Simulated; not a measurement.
{"material": "amorphous C₅₂Si₃₄H₁₄ at 2.204 g/cm³", "nominal_atomic_percent": {"C": 52.0, "H": 14.0, "Si": 34.0}, "how_its_cells_were_made": "Learned potentials (NEPs) cooled 6 melts of about 114 atoms (starting temperature 3600 to 4000 K) at 8.2 to 31 K/ps, at the stated density. Of several coolings of each, the amorphous one of lowest energy was annealed by the learned potential PET-MAD. The amorphous ones were 6 from the NEP fitted to PBEsol. VASP, in r²SCAN+rVV10 without spin, then relaxed each glass's atoms at 0 K. Springs hindered gas molecules from forming while it was hot. The density is an input. So fast a quench leaves far more dangling bonds than a real film has, and the composition may really crystallise or unmix.", "cell": "Number 2 of 6. One cell's values scatter about the glass's.", "atoms_in_the_cell": {"C": 58, "H": 16, "Si": 38}, "structure": {"method": "A learned potential's quench, last relaxed in r²SCAN+rVV10 by our DFT code.", "cubic_cell_side_angstrom": 11.028, "positions_angstrom": {"C": [[3.32, 2.54, 0.09], [9.58, 7.38, 1.24], [3.49, 6.17, 8.05], [4.83, 9.11, 5.61], [3.67, 6.64, 4.47], [9.82, 3.19, 5.11], [4.35, 7.12, 7.47], [0.33, 1.7, 6.91], [2.34, 3.04, 1.22], [9.24, 3.82, 8.55], [6.48, 3.32, 0.85], [8.18, 1.9, 7.14], [5.63, 6.12, 1.47], [3.9, 8.67, 9.28], [10.21, 7.51, 7.08], [1.74, 3.17, 4.97], [7.96, 1.26, 10.14], [1.85, 8.19, 2.3], [0.62, 2.37, 10.38], [2.73, 11.0, 7.77], [2.81, 7.87, 9.64], [9.54, 9.04, 4.27], [6.48, 6.1, 5.8], [8.45, 9.88, 6.84], [0.15, 0.67, 3.66], [10.07, 4.39, 4.17], [8.82, 6.69, 9.34], [6.08, 0.12, 7.74], [0.69, 9.76, 6.07], [1.57, 8.79, 3.48], [3.09, 1.49, 7.89], [5.74, 7.44, 1.71], [2.3, 4.08, 8.31], [9.09, 7.72, 4.43], [1.09, 8.17, 1.1], [1.11, 5.0, 2.16], [4.91, 0.39, 10.06], [10.34, 10.88, 0.72], [9.0, 2.17, 2.09], [7.8, 9.61, 10.03], [6.67, 5.33, 7.15], [0.88, 6.24, 5.11], [1.12, 4.8, 8.67], [11.01, 9.02, 9.77], [10.81, 10.47, 9.11], [4.54, 8.38, 8.07], [2.48, 6.75, 8.89], [9.29, 6.35, 6.61], [0.78, 2.75, 0.92], [2.29, 10.69, 10.79], [3.53, 4.78, 7.82], [10.57, 5.01, 0.12], [5.81, 3.02, 8.95], [7.51, 8.68, 7.09], [1.77, 8.6, 6.36], [2.54, 4.54, 1.67], [0.02, 4.11, 1.36], [1.1, 6.26, 8.61]], "H": [[8.43, 1.75, 2.93], [4.17, 0.54, 1.83], [4.9, 8.13, 1.62], [6.69, 7.91, 1.99], [2.59, 2.46, 2.12], [2.69, 7.49, 2.28], [9.03, 7.51, 2.17], [4.13, 6.86, 3.5], [2.6, 2.79, 4.41], [8.85, 2.74, 4.87], [8.75, 9.8, 4.2], [3.48, 5.57, 4.53], [3.17, 4.51, 2.58], [6.54, 5.43, 4.93], [5.02, 9.61, 4.66], [7.02, 0.39, 5.11]], "Si": [[5.07, 3.39, 10.72], [1.94, 2.67, 6.85], [7.79, 2.54, 8.75], [0.59, 0.46, 10.48], [2.1, 7.61, 4.74], [3.32, 9.5, 6.71], [9.71, 2.75, 6.98], [10.75, 3.92, 9.63], [7.21, 4.93, 1.34], [0.92, 4.67, 4.1], [7.95, 8.27, 8.9], [2.35, 2.53, 9.49], [10.46, 9.0, 0.68], [10.63, 1.21, 2.0], [0.23, 1.93, 4.95], [0.29, 9.97, 4.16], [10.03, 6.14, 4.92], [3.73, 0.74, 0.42], [4.95, 1.43, 8.44], [10.0, 9.17, 6.39], [4.09, 5.33, 0.64], [7.77, 2.14, 0.69], [9.17, 10.84, 10.15], [1.68, 8.9, 10.61], [5.35, 4.37, 7.83], [0.9, 6.99, 6.79], [10.54, 7.41, 8.92], [4.92, 7.16, 5.71], [7.51, 0.41, 6.54], [6.65, 10.96, 9.61], [9.41, 3.97, 2.45], [3.5, 10.43, 9.42], [0.24, 6.45, 1.18], [8.43, 5.4, 7.93], [7.86, 7.29, 5.84], [5.82, 9.44, 7.14], [0.75, 11.0, 7.52], [8.87, 6.05, 0.07]]}}, "density": {"method": "It's an input.", "g_per_cm3": 2.2}, "pressure": {"method": "The static pressure at that density, in r²SCAN+rVV10 by our DFT code.", "known_error": "It was within 1.5 GPa of VASP's in 19 films. It depends on the quench, and isn't a prediction of a deposited film's stress.", "gpa": -1.5}, "thermal_conductivity": {"method": "Calculated by the harmonic theory of Allen and Feldman, in r²SCAN+rVV10 without spin, by our plane-wave PAW DFT code. That relaxed the cell's atoms again at its volume, to 0.003 eV/Å, and found its force constants by perturbation theory, at 500 eV and the k-point (¼, ¼, ¼). They were interpolated to 4×4×4 wavevectors. The long-ranged forces of the Born charges are left out in this cell, where the filled and empty levels at that k-point, which may be a defect's, lie within 0.5 eV, and the levels there are smeared by 0.05 eV. A mode's diffusivity sums its couplings to the others by the heat flux, and we gave that sum's delta function a Gaussian's standard deviation of 1.8 meV, which is four spacings of the lower half of the modes. The modes have Bose–Einstein statistics, and the structure is frozen at every temperature. Anharmonicity, the long free paths of sound waves, any electrons' heat and a film's interfaces are left out.", "known_error": "It failed its check, and can read far too low. For 17 films of silicon nitride, silicon and carbon at room temperature, it gave a median 0.7 of the measured value, and 0.4 to 1.0 for eight in ten. It told them apart no better than one constant does. Hydrogenated silicon came out at a third of the measured value, and a bulk diamond-like carbon at under a tenth. Three carbon films read 0.8 to 1.5 at room temperature, and 0.4 to 0.9 at 100 K.", "cautions": ["Some of these results are doubtful; see the notes after them."], "at_300_k_w_per_m_k": 0.849, "along_x_y_and_z_at_300_k_w_per_m_k": [0.966, 0.976, 0.605], "by_temperature_w_per_m_k": {"100 K": 0.352, "150 K": 0.544, "200 K": 0.684, "250 K": 0.781, "300 K": 0.849, "400 K": 0.934, "500 K": 0.981, "600 K": 1.01}, "notes_on_the_results": {"cautions": ["In this cell, halving or doubling the Gaussian changes the value at 100 K by 14%."]}}, "run_times": ["r²SCAN+rVV10 relaxation, perturbation theory and Allen–Feldman sums in our DFT code (112 atoms): 495 s on 16 vCPUs (AMD EPYC)."]}